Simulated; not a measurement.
{"series": "A metal's adatom takes a ligand from the terrace and desorbs (the metal and its face: W on W(110); the atoms of that element that it already has: 0; its other ligands, which are O atoms: 1; the atoms of that element on the cell's terrace: 4)", "what_changes": "the element that it takes", "about": "These values are gathered from the members' own records, and the series may have further members that aren't given here. A pair of members is compared in the methods that have both. The methods disagree on it if two put it in opposite orders, each by more than any stated margin, and it's otherwise too close to tell if one is within that margin. Signs are counted likewise. A percentage is null where the mean size is within the margin. Agreement between methods doesn't show that they're right.", "quantities": [{"quantity": "the barrier to the ligand's uptake, from the lowest earlier minimum, in eV", "methods_and_checks": ["Plane-wave PAW DFT on slabs in the DFT code, with no zero-point terms. A learned potential proposed the structures, r²SCAN+rVV10 converged them, and any other method is a single point on those. This sort of step hasn't been checked against measurements. In a related check of 14 measured bonds of H, O, Cl and I atoms to metals, r²SCAN+rVV10 overbound by a mean 12% (28% in the four with a halogen), where RPBE erred by 5%. RPBE has no dispersion term, so can put a state that dispersion binds, as it does a large adsorbed molecule, far too high. The methods' agreement is therefore also counted without it. Each member's path starts from just one arrangement. So a difference of several tenths of an eV, or as much as a barrier itself, may only reflect the side from which the ligand comes, or a missed path."], "members": [{"member": "F", "note": "Its own record lists a doubt. The barrier's saddle is that of the approach across the terrace, with the new bond's atoms still 3.1 Å apart. The barrier counts from before a move of 1.5 Å to the path's start, whose own saddle wasn't located. Its path ends 0.22 eV above the lowest adsorbed product found. ", "r²SCAN+rVV10": 0.46, "rev-vdW-DF2": 0.38, "RPBE": 0.27}, {"member": "Cl", "note": "Its own record lists a doubt. It counts from a form of the surface 0.19 eV below the prepared one. The barrier's saddle is that of the approach across the terrace, with the new bond's atoms still 4.1 Å apart. The new bond forms over another saddle than the barrier's, which r²SCAN+rVV10 puts at +0.13 eV from the surface before the step.", "r²SCAN+rVV10": 0.16, "rev-vdW-DF2": 0.11, "RPBE": 0.05}], "agreement": {"margin": 0.03, "all methods but RPBE": {"on_each_member's_sign": {"agree": 2, "disagree": 0}, "on_each_pair's_order": {"agree": 1, "disagree": 0}}, "all methods": {"on_each_member's_sign": {"agree": 2, "disagree": 0}, "on_each_pair's_order": {"agree": 1, "disagree": 0}}, "rev-vdW-DF2 against r²SCAN+rVV10": {"on_each_member's_sign": {"agree": 2, "disagree": 0}, "on_each_pair's_order": {"agree": 1, "disagree": 0}, "mean_difference": -0.065, "mean_absolute_difference_as_percent_of_the_mean_size": 21.0, "mean_absolute_difference_in_changes_between_members_as_percent_of_their_mean_size": 10.0}, "RPBE against r²SCAN+rVV10": {"on_each_member's_sign": {"agree": 2, "disagree": 0}, "on_each_pair's_order": {"agree": 1, "disagree": 0}, "mean_difference": -0.15, "mean_absolute_difference_as_percent_of_the_mean_size": 48.4, "mean_absolute_difference_in_changes_between_members_as_percent_of_their_mean_size": 26.7}}}, {"quantity": "the reaction energy of the ligand's uptake, to the lowest adsorbed product found, in eV", "methods_and_checks": ["Plane-wave PAW DFT on slabs in the DFT code, with no zero-point terms. A learned potential proposed the structures, r²SCAN+rVV10 converged them, and any other method is a single point on those. This sort of step hasn't been checked against measurements. In a related check of 14 measured bonds of H, O, Cl and I atoms to metals, r²SCAN+rVV10 overbound by a mean 12% (28% in the four with a halogen), where RPBE erred by 5%. RPBE has no dispersion term, so can put a state that dispersion binds, as it does a large adsorbed molecule, far too high. The methods' agreement is therefore also counted without it."], "members": [{"member": "F", "note": "Its own record lists a doubt.", "r²SCAN+rVV10": -1.03, "rev-vdW-DF2": -0.96, "RPBE": -1.23}, {"member": "Cl", "note": "Its own record lists a doubt. It counts from a form of the surface 0.19 eV below the prepared one.", "r²SCAN+rVV10": -0.66, "rev-vdW-DF2": -0.62, "RPBE": -0.81}], "agreement": {"margin": 0.03, "all methods but RPBE": {"on_each_member's_sign": {"agree": 2, "disagree": 0}, "on_each_pair's_order": {"agree": 1, "disagree": 0}}, "all methods": {"on_each_member's_sign": {"agree": 2, "disagree": 0}, "on_each_pair's_order": {"agree": 1, "disagree": 0}}, "rev-vdW-DF2 against r²SCAN+rVV10": {"on_each_member's_sign": {"agree": 2, "disagree": 0}, "on_each_pair's_order": {"agree": 1, "disagree": 0}, "mean_difference": 0.055, "mean_absolute_difference_as_percent_of_the_mean_size": 6.5, "mean_absolute_difference_in_changes_between_members_as_percent_of_their_mean_size": 8.1}, "RPBE against r²SCAN+rVV10": {"on_each_member's_sign": {"agree": 2, "disagree": 0}, "on_each_pair's_order": {"agree": 1, "disagree": 0}, "mean_difference": -0.175, "mean_absolute_difference_as_percent_of_the_mean_size": 20.7, "mean_absolute_difference_in_changes_between_members_as_percent_of_their_mean_size": 13.5}}}, {"quantity": "the desorption energy of the lowest adsorbed product found, in eV", "methods_and_checks": ["Plane-wave PAW DFT on slabs in the DFT code, with no zero-point terms. A learned potential proposed the structures, r²SCAN+rVV10 converged them, and any other method is a single point on those. This sort of step hasn't been checked against measurements. In a related check of 14 measured bonds of H, O, Cl and I atoms to metals, r²SCAN+rVV10 overbound by a mean 12% (28% in the four with a halogen), where RPBE erred by 5%. RPBE has no dispersion term, so can put a state that dispersion binds, as it does a large adsorbed molecule, far too high. The methods' agreement is therefore also counted without it."], "members": [{"member": "F", "note": "Its own record lists a doubt.", "r²SCAN+rVV10": 6.68, "rev-vdW-DF2": 6.46, "RPBE": 5.37}, {"member": "Cl", "note": "Its own record lists a doubt.", "r²SCAN+rVV10": 6.74, "rev-vdW-DF2": 6.64, "RPBE": 5.23}], "agreement": {"margin": 0.03, "all methods but RPBE": {"on_each_member's_sign": {"agree": 2, "disagree": 0}, "on_each_pair's_order": {"agree": 1, "disagree": 0}}, "all methods": {"on_each_member's_sign": {"agree": 2, "disagree": 0}, "on_each_pair's_order": {"agree": 0, "disagree": 1}}, "rev-vdW-DF2 against r²SCAN+rVV10": {"on_each_member's_sign": {"agree": 2, "disagree": 0}, "on_each_pair's_order": {"agree": 1, "disagree": 0}, "mean_difference": -0.16, "mean_absolute_difference_as_percent_of_the_mean_size": 2.4, "mean_absolute_difference_in_changes_between_members_as_percent_of_their_mean_size": 200.0}, "RPBE against r²SCAN+rVV10": {"on_each_member's_sign": {"agree": 2, "disagree": 0}, "on_each_pair's_order": {"agree": 0, "disagree": 1}, "mean_difference": -1.41, "mean_absolute_difference_as_percent_of_the_mean_size": 21.0, "mean_absolute_difference_in_changes_between_members_as_percent_of_their_mean_size": 333.3}}}, {"quantity": "the reaction energy, to the product in the gas, in eV", "methods_and_checks": ["Plane-wave PAW DFT on slabs in the DFT code, with no zero-point terms. A learned potential proposed the structures, r²SCAN+rVV10 converged them, and any other method is a single point on those. This sort of step hasn't been checked against measurements. In a related check of 14 measured bonds of H, O, Cl and I atoms to metals, r²SCAN+rVV10 overbound by a mean 12% (28% in the four with a halogen), where RPBE erred by 5%. RPBE has no dispersion term, so can put a state that dispersion binds, as it does a large adsorbed molecule, far too high. The methods' agreement is therefore also counted without it."], "members": [{"member": "F", "note": "Its own record lists a doubt.", "r²SCAN+rVV10": 5.64, "rev-vdW-DF2": 5.5, "RPBE": 4.14}, {"member": "Cl", "note": "Its own record lists a doubt. It counts from a form of the surface 0.19 eV below the prepared one.", "r²SCAN+rVV10": 6.08, "rev-vdW-DF2": 6.02, "RPBE": 4.42}], "agreement": {"margin": 0.03, "all methods but RPBE": {"on_each_member's_sign": {"agree": 2, "disagree": 0}, "on_each_pair's_order": {"agree": 1, "disagree": 0}}, "all methods": {"on_each_member's_sign": {"agree": 2, "disagree": 0}, "on_each_pair's_order": {"agree": 1, "disagree": 0}}, "rev-vdW-DF2 against r²SCAN+rVV10": {"on_each_member's_sign": {"agree": 2, "disagree": 0}, "on_each_pair's_order": {"agree": 1, "disagree": 0}, "mean_difference": -0.1, "mean_absolute_difference_as_percent_of_the_mean_size": 1.7, "mean_absolute_difference_in_changes_between_members_as_percent_of_their_mean_size": 18.2}, "RPBE against r²SCAN+rVV10": {"on_each_member's_sign": {"agree": 2, "disagree": 0}, "on_each_pair's_order": {"agree": 1, "disagree": 0}, "mean_difference": -1.58, "mean_absolute_difference_as_percent_of_the_mean_size": 27.0, "mean_absolute_difference_in_changes_between_members_as_percent_of_their_mean_size": 36.4}}}]}